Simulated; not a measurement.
{"formula": "Y4Ga2O9", "space_group": "P2_1/c", "property": "point defect", "of": {"defect": "F on O's site", "site": ["O", "4e", 0.1882, 0.0058, 0.6052]}, "method": {"name": "HSE06 supercell at one k-point, with the atoms held where r²SCAN left them after a search in PBEsol, and corrected for its size", "program": "VASP 6.6.1, with our DFT code for the band gap and the permittivities, and pydefect 0.10.1 for the correction"}, "notes": ["Only the nearest neighbours are listed, so longer bonds may be left out.", "The remaining notes are on the crystal's structure and ground state.", "The gap in r²SCAN is typically 20 to 30% too narrow, by our tests."], "caution": "Some of these results are doubtful; see the notes after them.", "structure": {"cell": {"a": 7.359, "b": 10.535, "c": 11.307, "beta": 107.87}, "sites": [["Y", "4e", 0.0841, 0.115, 0.4095], ["Y", "4e", 0.236, 0.6183, 0.7201], ["Y", "4e", 0.2741, 0.1001, 0.7995], ["Y", "4e", 0.4079, 0.6309, 0.058], ["Ga", "4e", 0.0851, 0.6729, 0.3914], ["Ga", "4e", 0.4463, 0.1678, 0.1209], ["O", "4e", 0.0251, 0.5149, 0.3266], ["O", "4e", 0.0351, 0.2345, 0.7478], ["O", "4e", 0.1179, 0.7393, 0.5455], ["O", "4e", 0.1882, 0.0058, 0.6052], ["O", "4e", 0.3136, 0.2356, 0.9719], ["O", "4e", 0.3213, 0.7315, 0.387], ["O", "4e", 0.3342, 0.0009, 0.3915], ["O", "4e", 0.4333, -0.0018, 0.141], ["O", "4e", 0.4783, 0.2467, 0.7688]], "relaxed_in": "r²SCAN", "starting_structure": "a calculated one from the Materials Project"}, "values": {"host_band_gap_eV": 5.34, "stable_charges": null, "transition_levels": [{"charges": "+1/-1", "above_valence_band_eV": null, "below_conduction_band_eV": null}]}, "ground_state": {"method": "r²SCAN", "program": "our DFT code", "energy_above_hull_meV_per_atom": 29, "magnetic_order": "none"}, "notes_on_the_results": {"notes": ["Charges from +1 to −1 were calculated, in a supercell of 120 atoms whose images lie 11.4 Å apart. There, at one mean-value k-point, away from Γ, VASP relaxed 13 defect structures with PBEsol, and then, with r²SCAN, the best at each charge that the defect held. A relaxation stops, often at its first step in the second functional, once it is predicted to gain under 4 meV more in the first or 8 meV in the second, and that gain is counted. One that runs out of steps may have up to 50 meV left. The size correction (after Kumagai and Oba) uses a static permittivity of 12.8 to 14.7 by axis. Of three sites it is on the one that is lowest at a charge of +1, by 0.72 and 0.78 eV in PBEsol. Its other charges were started only there, and on another site its levels may differ. Of the nine sites that O has, only three were calculated.", "VASP then ran HSE06 on three of the defect's structures and on the perfect cell, with the atoms held. Those are the states that were stable in r²SCAN or might become so, and the hybrid hasn't tested any other charge. The valence-band top is the perfect cell's highest level, moved by r²SCAN's step from its k-point to the true top, and the gap of 5.3 eV is HSE06's by our DFT code.", "The study in r²SCAN has these doubts. At a charge of −1, but for the move of the conduction-band bottom to HSE06's, electrons are bound hardly more deeply than in the perfect crystal, if at all, and may lie on the host. So that charge isn't counted. Whether a charge more negative than +1 is stable isn't known, since that turns on an energy that this method can't give. The hybrid ran only on its structures, so a level beside a charge of −1 isn't settled here either.", "As the Fermi level rises through the gap, the defect's charge seems to go from +1 to −1. (+1/−1) isn't settled, and came out 4.41 eV above the valence-band top and 0.93 eV below the conduction-band bottom. It takes more than one electron at once (negative U), and there the charge 0 lies 0.47 eV higher.", "Counting from the valence-band top, the study from r²SCAN's energies, in the same gap, has (+1/−1) at 4.28 eV. Not all of that study's levels are settled.", "At a charge of +1, it has 4 Y at 2.45 to 2.60 Å and 2 O at 2.85 to 2.91 Å, where O had 4 Y at 2.32 to 2.40 Å and 2 O at 2.90 to 2.93 Å. At a charge of −1, it has 4 Y at 2.40 to 2.70 Å and 1 O at 2.84 Å, where O had 4 Y at 2.32 to 2.40 Å and 1 O at 2.90 Å.", "HSE06 often makes so wide a gap too narrow, by a few tenths of an eV or, in the widest, by over 2 eV, so levels may lie further from one edge or both than is given, and one just inside the true gap may be missed."], "on_the_method": {"known_error": "Twenty donors' levels were 0.13 eV from measured ones on average, but the eight deeper than 0.1 eV were 0.3 off and the worst 1.2."}}, "run_times": {"this_property": ["Our DFT code, r²SCAN single point (60 atoms, 12 k-points): 13 s on 16 vCPUs (Intel Xeon).", "Our DFT code, HSE06 single point with band energies (60 atoms, 6 k-points, bands at 1 k-point): 2.7 min on 32 vCPUs (Intel Xeon).", "Our DFT code, r²SCAN single point with band energies (60 atoms, 24 k-points, bands at 4 k-points): 22 s on 16 vCPUs (Intel Xeon).", "Our DFT code, r²SCAN DFPT Γ-point phonons, permittivity and Born charges with their ground state (60 atoms, 12 k-points, further k-points of its own for the field's response): 8.4 min on 16 vCPUs (Intel Xeon).", "pydefect, finite-size charge corrections, 14 runs: 2 to 3 s each on 4 vCPUs (AMD EPYC), summing to 40 s.", "Its runs, timed or not, include those on the perfect crystal, and the semilocal search for the defect's structures."]}}